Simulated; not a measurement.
{"formula": "CrMn6P4", "space_group": "P-6m2", "property": "relaxed structure and formation energy", "method": {"name": "r²SCAN", "program": "our DFT code", "known_error": "On magnetic metals in our tests, it missed measured formation enthalpies by 0.08 eV per atom and volumes by 2% on average. Its competing phases and elements may have used any of our builds. Put on one zero, their energies agreed within 0.13 meV per atom in nine of ten, but about one magnetic run in fifty ended in another state."}, "notes": ["A learned potential took the relaxation's first steps, and DFT finished it. No distortion of lower symmetry was looked for, except any that an order of spins or orbitals brings, so the crystal may be unstable against one.", "The hull is built from a list of measured and predicted phases of these elements, in the same method. Most of those were relaxed by a learned potential and then loosely by DFT, which in a few left the potential's cell as it was.", "In our tests the cohesive energies of 22 transition metals missed by 0.4 eV per atom on average, and a compound carries its elements' errors in proportion.", "The states at the Fermi level are averaged over about 0.1 eV.", "A label such as Mn1 counts that element's sites, in the structure's order.", "Our list of phases has no other structure of this formula, so none was compared.", "r²SCAN puts the magnetic metals Cr, Fe and Co too low in energy beside many of their compounds, so one that has been made can seem unstable, most of all where that element is among its competing phases. In our tests, the formation energies of CoSb, Co₂P, Zr₂Co, HfCo₂, FeGe, FeSi and Cr₃Si lay about 0.1 to 0.2 eV per atom above measured ones, but those of Pt's alloys with Cr or Fe (CrPt₃, FePt, FePt₃ and Fe₃Pt) lay about as far below.", "r²SCAN can give a metal moments that are too large, or that the real one lacks, and can choose the wrong order."], "caution": "Some of these results are doubtful; see the notes after them.", "structure": {"cell": {"a": 6.961, "c": 3.286}, "sites": [["Cr", "1a", 0, 0, 0], ["Mn", "3j", 0.5342, 0.4658, 0], ["Mn", "3k", 0.2013, 0.7987, 0.5], ["P", "1c", "1/3", "2/3", 0], ["P", "3k", 0.8291, 0.1709, 0.5]], "relaxed_in": "r²SCAN", "before_relaxation": {"source": "a calculated one from the Alexandria database", "space_group": "P-6m2", "cell": {"a": 6.878, "c": 3.215}, "sites": [["Cr", "1a", 0, 0, 0], ["Mn", "3j", 0.538, 0.462, 0], ["Mn", "3k", 0.2001, 0.7999, 0.5], ["P", "1c", "1/3", "2/3", 0], ["P", "3k", 0.8263, 0.1737, 0.5]]}}, "values": {"formation_energy_eV_per_atom": -0.512, "energy_above_hull_meV_per_atom": 45, "cohesive_energy_eV_per_atom": 3.82, "band_gap_eV": 0.0, "states_at_fermi_level_per_eV_per_atom": 0.34, "unenhanced_sommerfeld_coefficient_mJ_per_K2_per_mol_of_atoms": 0.8, "density_g_per_cm3": 6.09, "volume_Å3_per_atom": 12.53, "magnetic_order": "ferromagnetic", "kind_of_order_is_decided_in_this_method": false, "net_moment_μB_per_formula_unit": 18.51, "dimensions_of_bonding": 3, "is_polar": false, "nearest_neighbours_Å": {"Mn–P": 2.27, "Cr–P": 2.64}, "neighbours": {"Cr": "6 P at 2.64 Å and 6 Mn at 2.93 Å [CrP₆ trigonal prism]", "Mn1": "5 P (1 at 2.42 and 4 at 2.44 Å) and 6 Mn (4 at 2.69 and 2 at 2.77 Å)", "Mn2": "4 P (2 at 2.27 and 2 at 2.29 Å), 6 Mn (4 at 2.69 and 2 at 2.76 Å) and 2 Cr at 2.93 Å [MnP₄ tetrahedron, angles 92 to 115°]", "P1": "9 Mn (6 at 2.29 and 3 at 2.42 Å)", "P2": "6 Mn (2 at 2.27 and 4 at 2.44 Å) and 2 Cr at 2.64 Å"}, "shortest_distances_of_other_pairs_Å": {"Cr–Cr": 3.29}, "lowest_mixture_of_other_formulas": [{"formula": "Mn2P", "space_group": "Pnma", "share_of_atoms": 0.818, "formation_energy_eV_per_atom": -0.553, "structure_is_by_analogy": true}, {"formula": "CrP", "space_group": "Pnma", "share_of_atoms": 0.182, "formation_energy_eV_per_atom": -0.571, "structure_is_from": "the Materials Project"}], "energy_above_that_mixture_meV_per_atom": 45}, "repeats": [{"of": "relaxation and ground state", "report": ["VASP relaxed CrMn₆P₄ again in r²SCAN, from our DFT code's structure but with its own starting spins, with VASP's own PAW files and energies of the elements. Our DFT code's values are in brackets.", "It has space group P-6m2, with a = 6.966 Å (6.961 Å), c = 3.287 Å (3.286 Å), and no atom shifted by more than 0.002 Å within the cell.", "Formation energy: −0.506 eV per atom (−0.512).", "Volume: 12.56 Å³ per atom (12.53).", "Gap: 0.00 eV (0.00).", "Net moment: 18.54 μB per formula unit (18.51).", "Largest site moment: 3.25 μB (3.25).", "Magnetism: undecided, since the lowest states are too close to rank with confidence. One has opposed spins and no net moment, and the results here are for another, which is ferromagnetic, with a net moment of 18.54 μB per formula unit (μ₀M = 1.564 T). The moments within atomic spheres, whose radii are about 0.4 of each atom's shortest bond and so grow with it, are Cr 3.25, Mn1 2.91, Mn2 2.23, P1 −0.13, P2 −0.14 μB.", "This is the lowest state found from 15 collinear starts. On the structure relaxed from parallel spins, rougher runs with fewer k-points give the states these energies in meV per Cr or Mn atom, by the share of pairs that are opposed: parallel, 0; none of Mn1–Mn2 at 2.69 Å, none of Mn2–Mn2 at 2.76 Å, 2/3 of Mn1–Mn1 at 2.77 Å and 1/3 of Cr–Mn2 at 2.93 Å, +8.3; 1/3 of Mn1–Mn2 at 2.69 Å, none of Mn2–Mn2 at 2.76 Å, 2/3 of Mn1–Mn1 at 2.77 Å and none of Cr–Mn2 at 2.93 Å, +67; Cr opposed to Mn (none of Mn1–Mn2 at 2.69 Å, none of Mn2–Mn2 at 2.76 Å, none of Mn1–Mn1 at 2.77 Å and all of Cr–Mn2 at 2.93 Å), +70; all of Mn1–Mn2 at 2.69 Å, none of Mn2–Mn2 at 2.76 Å, none of Mn1–Mn1 at 2.77 Å and all of Cr–Mn2 at 2.93 Å, +88. With each relaxed and with the full k-points, the best other state lies 2.4 meV per Cr or Mn atom higher. The list leaves out further states, from +70 up."], "run_times": {"this_calculation": ["The learned potential PET-OMat, finite-difference Hessian to precondition DFT's relaxation, 6 runs: from 7 s to 11 s (both of those: 11 atoms) on 4 vCPUs (Intel Xeon), summing to 51 s."]}}], "notes_on_the_results": {"notes": ["Through its 6 P, Cr shares faces with 2 Cr, edges with 12 Mn, and corners with 12 Mn. Through its 5 P, Mn1 shares edges with 2 Cr and 8 Mn, and corners with 4 Cr and 12 Mn (Mn–P–Mn 120 to 135°). Through its 4 P, Mn2 shares edges with 2 Cr and 6 Mn, and corners with 14 Mn (Mn–P–Mn 92 to 139°).", "The formation energy is relative to antiferromagnetic bcc Cr, antiferromagnetic δ-Mn (lower in r²SCAN than its usual form) and black P (measured enthalpies usually start from red P or else from white P, which lies higher).", "The Mn₂P in the mixture lies 18 meV per atom below a measured form, which is in space group P-62m (COD 1539073).", "The magnetic order is undecided, since the lowest states are too close to rank with confidence."]}, "run_times": {"relaxation_and_ground_state": ["The learned potential PET-OMat, first guess at the structure, which DFT may not use (11 atoms): 7 s on 4 vCPUs (Intel Xeon).", "Our DFT code, r²SCAN single point, 11 runs (11 atoms, spin-polarised): from 14 s (112 k-points) to 55 s (432 k-points, light settings) on 4 vCPUs (AMD EPYC), summing to 5.4 min.", "Our DFT code, r²SCAN single point, 8 runs (spin-polarised): from 11 s (22 atoms, 6×6×6 k-mesh, light settings) to 40 s (22 atoms, 360 k-points) on 16 vCPUs (AMD EPYC), summing to 2.6 min.", "Our DFT code, r²SCAN relaxation, 4 runs (spin-polarised): from 20 s (11 atoms, 297 k-points, 7 steps) to 41 s (22 atoms, 144 k-points, 6 steps) on 16 vCPUs (AMD EPYC), summing to 1.8 min.", "Our DFT code, r²SCAN single point with band energies (11 atoms, 720 k-points, bands at 162 k-points, spin-polarised): 32 s on 16 vCPUs (AMD EPYC).", "Together these used 1.7 vCPU-hours."]}}